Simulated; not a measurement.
{"formula": "HgIn4I2Br2", "space_group": "C2/m", "property": "refractive index and optical absorption", "method": {"name": "r²SCAN+rVV10 by independent particles, moved to HSE06's gap, without excitons, local fields, phonons or spin–orbit coupling", "program": "dft", "known_error": "In our tests on 54 crystals with direct gaps over 1.2 eV, it missed the refractive index measured below the gap by 3% on average, while Abbe numbers were about a quarter too high, and absorption near the edge was often only half the measured."}, "notes": ["If p, d or f levels of Hg and I form a band edge, spin–orbit coupling mixes them, which can shrink the spread between polarisations.", "The onsets share the error of HSE06's gap. In our tests on 31 oxides and halides of Zn, Cd, Ga, In, Ge, Sn or Sb, HSE06's gap was nearly always narrower than the measured one, by 0.55 eV on average.", "Coordinates of k are in the reciprocal axes of the conventional cell.", "The remaining notes are on the crystal's structure and ground state.", "With spin–orbit coupling a gap in r²SCAN+rVV10 is usually too narrow, so it needn't be nearer the real one than the gap without."], "caution": "Some of these results are doubtful; see the notes after them.", "structure": {"cell": {"a": 20.469, "b": 4.67, "c": 6.525, "beta": 103.59}, "sites": [["Hg", "2a", 0, 0, 0], ["In", "4i", 0.2592, 0, 0.3122], ["In", "4i", 0.4596, 0, 0.252], ["I", "4i", 0.1101, 0, 0.5337], ["Br", "4i", 0.3271, 0, 0.9415]], "relaxed_in": "r²SCAN+rVV10", "starting_structure": "a calculated one from the Alexandria database"}, "values": {"refractive_index_at_long_wavelengths": 3.29, "electronic_permittivity": 10.8, "refractive_index_at_589_nm": 3.29, "refractive_index_at_589_nm_by_polarisation": {"at 5° from c": 2.94, "along b": 3.59, "nearly perpendicular to the bc plane": 3.58}, "birefringence_at_long_wavelengths": 0.758, "birefringence_at_589_nm": 0.658, "abbe_number": null, "onset_of_direct_absorption_at_1_per_μm_eV": 1.01, "onset_above_band_gap_eV": 0.84, "onset_of_direct_absorption_at_10_per_μm_eV": 1.54, "direct_absorption_at_589_nm_per_μm": 32, "efficiency_of_an_ideal_solar_cell_0.5_μm_thick_by_direct_absorption_percent": 0.5}, "ground_state": {"method": "r²SCAN+rVV10", "program": "dft", "energy_above_hull_meV_per_atom": 34, "magnetic_order": "none"}, "notes_on_the_results": {"notes": ["Every transition is moved up by 0.12 eV, which makes the least direct gap 0.98 eV, as in HSE06. The band gap in HSE06 is 0.17 eV, and without phonons nothing is absorbed between the two.", "The transition across r²SCAN+rVV10's least direct gap, at the zone-boundary point k = (1, 0, −0.5), is allowed: its Kane energy 2|p|²/m is 2.92 eV, as a mean over polarisations.", "Some polarisation reaches 1 per μm at 0.98 eV, and at 1.65 eV all of them do, a spread of 0.67 eV. The first polarisation lies at 8° from c and the last nearly perpendicular to the bc plane, 88° apart.", "Up to 8 eV, the mean ε₂, smoothed by 0.1 eV, has peaks of 11 at 2.3 eV and 9.4 at 4.4 eV.", "Light of 589 nm lies above the direct gap, so the index there is the real part of a complex one, which we haven't tested and which can change fast with the wavelength. The mean index doesn't rise from 656 nm to 486, where it is 3.70 and 3.15, so it has no Abbe number.", "Sunlight (AM1.5G) offers 69.0 mA/cm² above the band gap of 0.17 eV, of which a film 500 nm thick on a mirror, with no reflection at its front, absorbs 46.9 by direct transitions. With only the radiative loss of a perfect absorber with that gap, a film's efficiency would be 0.5%. With so indirect a gap a real film also absorbs with a phonon's help, as silicon does, and could be far more efficient.", "Spin–orbit coupling, which is left out, narrows the least direct gap by 0.14 eV, and may move the onsets by as much. A solar cell's efficiency could be far from this one.", "The remaining notes are on the crystal's structure and ground state.", "In r²SCAN+rVV10, a gap as narrow as this crystal's is often half the real one, or less."]}, "run_times": {"this_property": ["HSE06 single point with band energies, 2 runs (9 atoms, 48 k-points): 33 s (bands at 6 k-points) and 63 s (bands at 5 k-points) on 16 vCPUs (Intel Xeon).", "r²SCAN+rVV10 single point with independent-particle optics (9 atoms, 120 k-points, 113 bands, k·p interpolation between the k-points): 2.0 min on 4 vCPUs (Intel Xeon).", "r²SCAN+rVV10 single point with independent-particle optics (9 atoms, 120 k-points, 1 k-point for the optics, 16 empty bands): 57 s on 4 vCPUs (Intel Xeon).", "Together these used 37 vCPU-minutes."]}}